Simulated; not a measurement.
{"material": "amorphous SiO₂/largely crystalline HfO₂ with an oxide layer of 50% Sn and 50% Sr", "family": "dipole layers between amorphous silica and largely crystalline hafnia", "design": {"dopant": "Sr", "codopant": "Sn", "share": 50}, "added_cations_1e14_per_cm2": {"Sn": 3.63, "Sr": 3.63}, "method": "Learned potentials made this structure. NEP89 quenched the two films, and PET-MAD relaxed them, and then, with every mass set to 25 u, melted the middle of the stack at 5000 K, held it at 3200 K for 4.5 ps, cooled it to 1400 K in 9 ps and then to 100 K, and relaxed it. r²SCAN at 500 eV (PAW, Γ point, dipole correction) then relaxed it for up to 12 steps, towards 0.12 eV/Å. Atoms tagged 0 stayed where the potentials put them, and those tagged 2 moved as one body. The undoped stacks' and crystalline oxides' values were calculated beforehand in the DFT code, with the same PAW files. A threshold shift is the vacuum step of a blank, which is the same stack with a layer of HfO₂, less this stack's.", "check_against_measurements": "This method missed its check: for six elements, differences between mean shifts were 0.32 V off, where 0.25 was allowed and predicting no change gives 0.44. That supports a large change's direction, and not its size. The other quantities are unchecked. No measured shift was compared for Sn. Measured with Sr alone, in other stacks: the most negative of five caps of unknown dose (Kirsch et al., Applied Physics Letters, 2008), whose shifts were 0.25 to 0.6 V in size (Sivasubramani et al., VLSI Symposium 2007).", "limits": "There is no silicon channel, gate metal or fixed charge, and the layer was put at the interface by hand. The potentials have no explicit long-range electrostatics. PET-MAD's energies favour large dipoles more than r²SCAN's do, so it probably exaggerates differences between layers. The slab's free faces can set its gap. The melt's height is fixed by an assumed volume for each oxide, which the added thickness mostly repeats.", "note": "This is one small glass. Its step scatters from glass to glass by 0.6 to 1.2 V, depending on the layer, so only the mean of many is a prediction. A state's shares are as the DFT code divides it among the atoms, and another division would give other shares.", "zero_of_the_shifts": "The blank only adds HfO₂ to HfO₂, which should shift nothing, yet its vacuum step lies 0.26 ± 0.05 V from that of the stack with no layer, for an unknown cause. So the zero of these shifts is unsure by about that much, and those from the blank were mostly more negative than the measured ones.", "threshold_shift_of_all_cells_V": {"mean": -0.624, "standard_error": 0.077, "cells": 123, "mean_from_the_stack_with_no_layer": -0.378}, "r2SCAN": {"vacuum_step_hafnia_less_silica_eV": -1.712, "slab_gap_eV": 2.457, "highest_filled_state_shares": {"O": 0.95, "Si": 0.04, "Hf": 0.0, "Sn": 0.0, "Sr": 0.01}, "lowest_empty_state_shares": {"O": 0.6, "Si": 0.03, "Hf": 0.05, "Sn": 0.31, "Sr": 0.02}, "threshold_shift_V": 0.541, "largest_force_left_eV_per_angstrom": 0.11, "dopants": {"Sn": {"effective_coordination_number": 5.05, "oxygen_bond_angstrom": 2.048, "share_of_its_oxygens_on_Si": 0.38, "share_of_its_oxygens_on_Hf": 0.56}, "Sr": {"effective_coordination_number": 5.05, "oxygen_bond_angstrom": 2.484, "share_of_its_oxygens_on_Si": 0.45, "share_of_its_oxygens_on_Hf": 0.6}}, "Si_O_Si_bridges": 43, "oxygens_on_one_Si": 10, "O_O_bonds": 0}, "structure_from_the_learned_potentials": {"cell_angstrom": [10.5, 10.5, 29.0], "elements": "O O O O O Si Si O O O O O O O Si O O Si O O O Si Si Si Si O O Si O O O Si O Si O O O O O O O Si O O O Si O Si O O Si Si O O Si O Si O O Si Si O O O Si O Si O O Si O Si Hf Hf Hf Hf Hf O O O O Hf O O Hf O Hf Hf Hf O O O O Hf O Hf O O O O O O O O O O O O O O O Hf Hf O Hf O Hf O O O Hf O Hf O O O O Hf O Hf O Hf Hf Hf O O O O O O O O O Hf Sn Sr O Sr Sn O O Sn O O Sn Sr Sr O O O O O O O", "tags": "11101111001111100001111010001011000001101101100001000001001011000110000121212121212221212211122211122221221121121221221211112211111121221221221111111111111111111111", "positions_angstrom": [[6.819, 8.076, 14.768], [2.478, 0.259, 9.792], [2.113, 4.668, 10.083], [6.349, 4.383, 5.731], [6.969, 8.896, 9.4], [5.29, 4.707, 13.143], [1.768, 3.738, 11.39], [5.292, 5.731, 11.785], [3.03, 7.819, 6.083], [0.044, 4.913, 8.462], [8.241, 9.449, 12.066], [1.51, 0.23, 12.216], [2.496, 0.933, 17.068], [7.571, 4.733, 11.068], [2.928, 10.476, 13.068], [4.617, 9.996, 6.252], [5.6, 1.878, 5.737], [1.66, 4.864, 8.518], [2.139, 3.711, 7.486], [1.202, 4.711, 12.594], [7.435, 7.287, 11.416], [7.963, 3.155, 10.809], [2.488, 9.147, 9.374], [7.954, 4.515, 5.995], [6.618, 5.965, 10.814], [3.749, 8.804, 8.432], [10.024, 2.492, 7.417], [2.183, 3.877, 5.865], [6.837, 2.685, 9.734], [4.959, 3.397, 7.811], [3.904, 5.126, 13.961], [1.241, 0.795, 10.707], [3.728, 3.622, 5.435], [8.817, 10.15, 6.131], [9.662, 0.844, 5.4], [1.021, 2.878, 5.269], [1.15, 9.013, 8.43], [5.462, 3.164, 12.635], [6.36, 6.406, 9.273], [2.187, 6.271, 7.923], [1.054, 2.406, 10.832], [4.344, 2.292, 11.81], [5.723, 0.973, 8.21], [9.418, 8.433, 9.858], [3.28, 8.994, 13.426], [6.803, 7.678, 8.282], [1.872, 5.429, 5.456], [10.202, 9.527, 8.914], [5.679, 7.827, 7.113], [4.171, 0.79, 12.338], [5.149, 3.364, 6.183], [10.038, 2.383, 5.789], [9.385, 9.998, 7.633], [8.171, 4.303, 7.611], [5.798, 0.552, 6.628], [4.412, 2.329, 10.196], [9.48, 3.697, 8.359], [8.848, 3.365, 5.249], [10.385, 0.258, 9.987], [4.233, 8.568, 6.918], [8.024, 8.658, 10.632], [9.264, 3.215, 9.847], [7.244, 10.468, 6.248], [8.555, 5.945, 5.479], [9.135, 7.288, 6.198], [3.053, 3.18, 12.181], [5.475, 2.367, 8.981], [8.223, 7.359, 7.557], [0.26, 7.228, 6.376], [1.817, 6.752, 6.411], [8.934, 8.699, 5.397], [1.679, 0.611, 15.672], [0.955, 1.324, 23.315], [2.851, 3.027, 17.94], [3.55, 3.075, 22.23], [10.26, 8.366, 19.568], [8.798, 6.575, 22.206], [9.041, 8.37, 17.957], [2.433, 4.823, 21.934], [6.422, 6.325, 19.435], [7.678, 4.826, 21.922], [2.474, 9.714, 18.136], [4.92, 3.079, 23.703], [7.362, 10.069, 23.74], [6.214, 1.323, 23.326], [9.063, 10.035, 20.138], [3.55, 6.576, 22.227], [10.168, 2.974, 16.748], [8.796, 10.074, 22.206], [2.107, 3.072, 23.751], [0.298, 1.435, 15.544], [9.079, 6.509, 19.938], [6.34, 3.014, 19.528], [6.215, 4.824, 23.323], [10.165, 3.074, 23.682], [0.959, 4.822, 23.317], [8.981, 1.708, 17.853], [6.496, 7.952, 17.542], [1.799, 6.683, 15.042], [4.96, 1.331, 21.744], [4.96, 8.325, 21.743], [7.364, 6.575, 23.738], [2.105, 6.575, 23.743], [3.594, 10.209, 19.806], [7.679, 8.324, 21.919], [10.207, 1.328, 21.725], [9.386, 3.114, 20.188], [9.44, 8.957, 14.837], [10.208, 8.328, 21.727], [4.573, 1.907, 17.876], [3.819, 8.102, 18.012], [6.216, 8.322, 23.322], [8.041, 6.385, 18.052], [7.363, 3.076, 23.74], [0.959, 8.326, 23.314], [6.158, 10.061, 19.381], [3.548, 10.078, 22.226], [4.919, 10.078, 23.698], [9.379, 4.714, 17.972], [2.104, 10.075, 23.747], [2.562, 6.435, 18.693], [10.475, 4.49, 15.331], [5.167, 1.282, 19.65], [7.341, 0.284, 15.894], [10.166, 6.576, 23.681], [4.919, 6.576, 23.703], [3.695, 3.084, 20.055], [5.401, 8.224, 19.351], [1.616, 4.697, 18.551], [5.24, 4.645, 19.682], [8.468, 3.091, 15.467], [10.422, 4.845, 19.666], [8.796, 3.075, 22.207], [9.983, 1.282, 19.5], [2.432, 1.327, 21.932], [10.207, 4.823, 21.729], [9.08, 6.733, 16.167], [2.434, 8.328, 21.933], [4.958, 4.829, 21.744], [1.093, 6.699, 20.035], [10.163, 10.08, 23.68], [7.678, 1.324, 21.928], [2.326, 3.531, 16.073], [7.772, 9.013, 16.326], [1.809, 4.712, 14.554], [5.14, 6.529, 15.854], [4.091, 4.925, 18.006], [2.856, 7.007, 12.362], [0.348, 7.784, 15.886], [8.217, 2.336, 12.11], [0.905, 2.372, 18.435], [8.408, 5.056, 15.032], [2.373, 8.19, 10.594], [7.065, 5.225, 16.707], [8.242, 7.913, 13.421], [8.806, 1.055, 13.9], [6.791, 2.41, 16.965], [1.458, 9.523, 16.051], [1.204, 7.818, 17.821], [2.63, 0.871, 14.421], [0.874, 10.081, 19.204], [9.098, 6.179, 13.501], [6.492, 5.118, 14.123], [3.921, 6.58, 20.139]]}, "structure_after_r2SCAN": {"cell_angstrom": [10.5, 10.5, 29.0], "elements": "O O O O O Si Si O O O O O O O Si O O Si O O O Si Si Si Si O O Si O O O Si O Si O O O O O O O Si O O O Si O Si O O Si Si O O Si O Si O O Si Si O O O Si O Si O O Si O Si Hf Hf Hf Hf Hf O O O O Hf O O Hf O Hf Hf Hf O O O O Hf O Hf O O O O O O O O O O O O O O O Hf Hf O Hf O Hf O O O Hf O Hf O O O O Hf O Hf O Hf Hf Hf O O O O O O O O O Hf Sn Sr O Sr Sn O O Sn O O Sn Sr Sr O O O O O O O", "tags": "11101111001111100001111010001011000001101101100001000001001011000110000121212121212221212211122211122221221121121221221211112211111121221221221111111111111111111111", "positions_angstrom": [[6.818, 8.11, 14.629], [2.481, 0.331, 9.684], [2.172, 4.652, 10.053], [6.349, 4.383, 5.731], [6.949, 8.923, 9.36], [5.284, 4.727, 13.039], [1.789, 3.719, 11.34], [5.257, 5.725, 11.676], [3.03, 7.819, 6.083], [0.044, 4.913, 8.462], [8.227, 9.484, 11.994], [1.604, 0.236, 12.145], [2.485, 0.918, 16.918], [7.591, 4.777, 11.015], [3.025, 10.446, 12.982], [4.617, 9.996, 6.252], [5.6, 1.878, 5.737], [1.66, 4.864, 8.518], [2.139, 3.711, 7.486], [1.227, 4.735, 12.49], [7.39, 7.322, 11.366], [7.945, 3.187, 10.782], [2.492, 9.204, 9.345], [7.954, 4.515, 5.995], [6.608, 5.981, 10.762], [3.749, 8.804, 8.432], [10.024, 2.492, 7.417], [2.183, 3.877, 5.865], [6.809, 2.71, 9.731], [4.959, 3.397, 7.811], [3.908, 5.136, 13.866], [1.268, 0.81, 10.656], [3.728, 3.622, 5.435], [8.817, 10.15, 6.131], [9.662, 0.844, 5.4], [1.021, 2.878, 5.269], [1.15, 9.013, 8.43], [5.444, 3.184, 12.554], [6.344, 6.407, 9.231], [2.187, 6.271, 7.923], [1.034, 2.414, 10.779], [4.344, 2.272, 11.766], [5.723, 0.973, 8.21], [9.405, 8.425, 9.838], [3.364, 8.969, 13.378], [6.803, 7.678, 8.282], [1.872, 5.429, 5.456], [10.202, 9.527, 8.914], [5.679, 7.827, 7.113], [4.272, 0.749, 12.256], [5.149, 3.364, 6.183], [10.038, 2.383, 5.789], [9.385, 9.998, 7.633], [8.171, 4.303, 7.611], [5.798, 0.552, 6.628], [4.374, 2.352, 10.158], [9.48, 3.697, 8.359], [8.848, 3.365, 5.249], [10.396, 0.244, 9.995], [4.233, 8.568, 6.918], [8.002, 8.684, 10.583], [9.25, 3.194, 9.834], [7.244, 10.468, 6.248], [8.555, 5.945, 5.479], [9.135, 7.288, 6.198], [3.016, 3.091, 12.181], [5.461, 2.369, 8.968], [8.223, 7.359, 7.557], [0.26, 7.228, 6.376], [1.817, 6.752, 6.411], [8.934, 8.699, 5.397], [1.714, 0.61, 15.496], [0.986, 1.299, 23.063], [2.875, 2.994, 17.749], [3.58, 3.05, 21.978], [10.291, 8.359, 19.342], [8.829, 6.549, 21.955], [9.104, 8.376, 17.705], [2.464, 4.798, 21.683], [6.437, 6.312, 19.217], [7.709, 4.8, 21.671], [2.5, 9.685, 17.922], [4.951, 3.054, 23.452], [7.393, 10.044, 23.488], [6.245, 1.298, 23.075], [9.089, 10.002, 19.885], [3.581, 6.551, 21.976], [10.211, 2.98, 16.536], [8.827, 10.049, 21.954], [2.138, 3.047, 23.5], [0.34, 1.429, 15.335], [9.106, 6.496, 19.69], [6.36, 3.001, 19.289], [6.246, 4.799, 23.072], [10.196, 3.049, 23.43], [0.99, 4.797, 23.065], [9.003, 1.688, 17.608], [6.53, 7.952, 17.357], [1.791, 6.695, 14.888], [4.991, 1.306, 21.493], [4.991, 8.3, 21.492], [7.394, 6.549, 23.486], [2.136, 6.55, 23.492], [3.648, 10.157, 19.586], [7.71, 8.299, 21.668], [10.238, 1.303, 21.474], [9.384, 3.095, 19.936], [9.453, 8.977, 14.68], [10.238, 8.303, 21.475], [4.598, 1.859, 17.644], [3.857, 8.076, 17.777], [6.247, 8.297, 23.07], [8.059, 6.384, 17.827], [7.394, 3.05, 23.488], [0.99, 8.3, 23.063], [6.204, 10.039, 19.158], [3.579, 10.052, 21.975], [4.95, 10.052, 23.447], [9.401, 4.694, 17.737], [2.135, 10.05, 23.496], [2.577, 6.41, 18.464], [10.497, 4.493, 15.132], [5.214, 1.254, 19.409], [7.323, 0.324, 15.704], [10.197, 6.55, 23.43], [4.95, 6.551, 23.452], [3.72, 3.065, 19.808], [5.408, 8.213, 19.147], [1.633, 4.677, 18.316], [5.268, 4.636, 19.436], [8.511, 3.09, 15.264], [10.436, 4.818, 19.421], [8.827, 3.05, 21.955], [9.997, 1.265, 19.253], [2.462, 1.302, 21.68], [10.238, 4.798, 21.477], [9.105, 6.708, 15.961], [2.465, 8.303, 21.682], [4.988, 4.804, 21.492], [1.128, 6.67, 19.804], [10.194, 10.055, 23.429], [7.709, 1.299, 21.677], [2.302, 3.481, 15.893], [7.767, 9.074, 16.165], [1.84, 4.726, 14.424], [5.146, 6.58, 15.709], [4.11, 4.898, 17.767], [2.866, 7.007, 12.276], [0.342, 7.802, 15.724], [8.171, 2.396, 12.099], [0.915, 2.368, 18.242], [8.433, 5.046, 14.835], [2.365, 8.333, 10.626], [7.076, 5.212, 16.52], [8.245, 7.915, 13.312], [8.831, 1.029, 13.767], [6.802, 2.466, 16.754], [1.472, 9.521, 15.847], [1.237, 7.823, 17.616], [2.745, 0.87, 14.317], [0.92, 10.064, 19.006], [9.113, 6.194, 13.319], [6.509, 5.173, 13.966], [3.944, 6.551, 19.897]]}, "run_times": ["melt and quench of 2 cells with the learned potential PET-MAD, 64 runs (164 atoms): 2,154 to 6,388 s each on 4 vCPUs (AMD EPYC, Intel Xeon).", "r²SCAN relaxation, 127 runs (164 atoms): 113 to 1,072 s each on 16 vCPUs (AMD EPYC, Intel Xeon).", "HSE06 single point, 3 runs (164 atoms): 432 to 1,224 s each on 16 vCPUs (AMD EPYC, Intel Xeon)."]}